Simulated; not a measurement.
{"formula": "La5YN6", "space_group": "C2/m", "property": "Seebeck coefficient against doping and temperature", "of": {"carriers": "electrons"}, "method": {"name": "Boltzmann equation at a constant relaxation time, on r²SCAN's bands with spin–orbit coupling", "program": "The DFT code and BoltzTraP2 26.3.1", "known_error": "In our tests on 18 doped crystals with gaps under 1 eV in r²SCAN, it missed 76 measured coefficients by 24 μV/K in the median, and nine in ten by under 100."}, "notes": ["BoltzTraP2 interpolated the bands from 521 k-points that symmetry leaves distinct, and misses further points near the edges by about 1 meV.", "The undoped values hang on the gap, and the coefficient above all on the assumption that electrons and holes have the same relaxation time.", "Each mass is that of one parabolic band with as many electrons and the same conductivity or Seebeck coefficient. Those are of the electrons alone, and count the undoped crystal's own among them.", "The values without an axis are for grains of all orientations side by side. In so low a symmetry the axes are the conductivity's principal ones, which are found anew at each doping and temperature.", "While one sign of carrier conducts, the coefficient depends on how the relaxation time changes with energy, and not on its length. The second set of values has scattering in proportion to the density of states, which in doped crystals missed measurements by more, nearly always falling short, and sometimes had the wrong sign.", "The highest power factor is sought among the dopings of 10¹⁷ to 10²¹ per cm³ that give the coefficient the carriers' own sign, and leave the Fermi level within 0.5 eV of the gap.", "Doping only moves the Fermi level in the static crystal's bands, which is crude at 10²¹ per cm³. Phonon drag and polarons are left out, and whether the crystal can be so doped or so heated isn't calculated."], "caution": "Some of these results are doubtful; see the notes after them.", "structure": {"cell": {"a": 6.42, "b": 11.121, "c": 6.408, "beta": 109.45}, "sites": [["La", "2a", 0, 0, 0], ["La", "4g", 0, 0.3361, 0], ["La", "4h", 0, 0.1673, 0.5], ["Y", "2d", 0, 0.5, 0.5], ["N", "4i", 0.2609, 0, 0.7464], ["N", "8j", 0.2417, 0.3397, 0.7436]], "relaxed_in": "r²SCAN", "starting_structure": "a calculated one from the Alexandria database"}, "values": {"net_doping_per_cm3": [1e+18, 1e+19, 1e+20, 1e+21], "seebeck_coefficient_microvolt_per_K": {"300 K": [-423, -251, -94, -24], "600 K": [-163, -236, -163, -48], "900 K": [-125, -143, -184, -72]}, "seebeck_coefficient_with_scattering_by_density_of_states_microvolt_per_K": {"300 K": [-362, -190, -55, -12], "600 K": [-242, -233, -110, -22], "900 K": [-193, -190, -143, -35]}, "seebeck_coefficient_by_axis_microvolt_per_K": {"best conducting": {"300 K": [-426, -247, -93, -26], "600 K": [-61, -246, -162, -52], "900 K": [-46, -73, -190, -77]}, "second": {"300 K": [-426, -247, -93, -25], "600 K": [-215, -200, -160, -48], "900 K": [-162, -175, -172, -70]}, "third": {"300 K": [-416, -260, -97, -20], "600 K": [-232, -265, -166, -44], "900 K": [-184, -193, -188, -68]}}, "conductivity_over_relaxation_time_1e18_per_ohm_m_s": {"300 K": [0.12, 1.1, 9.6, 66], "600 K": [1.0, 1.5, 8.9, 65], "900 K": [4.3, 4.6, 9.4, 63]}, "conductivity_over_relaxation_time_by_axis_1e18_per_ohm_m_s": {"best conducting": {"300 K": [0.12, 1.2, 10, 70], "600 K": [1.2, 1.5, 9.3, 69], "900 K": [4.9, 5.0, 9.7, 68]}, "second": {"300 K": [0.12, 1.1, 9.6, 70], "600 K": [1.0, 1.5, 8.8, 68], "900 K": [4.2, 4.5, 9.4, 65]}, "third": {"300 K": [0.1, 0.97, 9.1, 59], "600 K": [0.94, 1.4, 8.6, 58], "900 K": [3.8, 4.1, 9.0, 57]}}, "undoped_seebeck_coefficient_microvolt_per_K": {"300 K": -254, "600 K": -149, "900 K": -122}, "undoped_seebeck_coefficient_with_scattering_by_density_of_states_microvolt_per_K": {"300 K": -337, "600 K": -242, "900 K": -194}, "undoped_seebeck_coefficient_by_axis_microvolt_per_K": {"best conducting": {"300 K": -54, "600 K": -41, "900 K": -43}, "second": {"300 K": -376, "600 K": -205, "900 K": -160}, "third": {"300 K": -373, "600 K": -224, "900 K": -183}}, "undoped_conductivity_over_relaxation_time_1e18_per_ohm_m_s": {"300 K": 0.03, "600 K": 1.0, "900 K": 4.3}, "undoped_conductivity_over_relaxation_time_by_axis_1e18_per_ohm_m_s": {"best conducting": {"300 K": 0.034, "600 K": 1.1, "900 K": 4.8}, "second": {"300 K": 0.029, "600 K": 0.97, "900 K": 4.2}, "third": {"300 K": 0.028, "600 K": 0.9, "900 K": 3.8}}, "undoped_carriers_of_each_sign_per_cm3": {"300 K": 2e+17, "600 K": 7.9e+18, "900 K": 3.9e+19}, "fermi_level_above_the_conduction_band_bottom_eV": {"300 K": [-0.06, 0.0, 0.1, 0.41], "600 K": [-0.08, -0.05, 0.08, 0.4], "900 K": [-0.05, -0.04, 0.05, 0.39]}, "conductivity_mass_in_electron_masses": {"300 K": [0.26, 0.26, 0.29, 0.43], "600 K": [0.29, 0.3, 0.32, 0.43], "900 K": [0.33, 0.33, 0.34, 0.45]}, "seebeck_mass_in_electron_masses": {"300 K": [0.68, 0.68, 0.72, 0.8], "600 K": [0.72, 0.73, 0.75, 0.81], "900 K": [0.76, 0.76, 0.78, 0.82]}, "highest_power_factor_over_relaxation_time_1e10_W_per_m_K2_s": {"300 K": 9.1, "600 K": 24, "900 K": 41}, "doping_at_that_power_factor_per_cm3": {"300 K": 5e+19, "600 K": 2e+20, "900 K": 3e+20}, "seebeck_coefficient_at_that_power_factor_microvolt_per_K": {"300 K": -136, "600 K": -134, "900 K": -131}, "gap_of_these_bands_eV": 0.22}, "ground_state": {"method": "r²SCAN", "program": "dft", "energy_above_hull_meV_per_atom": 36, "magnetic_order": "none"}, "notes_on_the_results": {"notes": ["The undoped crystal's own electrons and holes change the coefficient by 10 μV/K or more up to 10¹⁸ per cm³ at 300 K, up to 10¹⁹ at 600 K and up to 10²⁰ at 900 K, and the second set's often at heavier doping and lower temperature too. Those values hang on the gap, and on giving electrons and holes the same relaxation time. r²SCAN usually makes a gap too narrow. HSE06 gives these bands a gap of 0.74 eV.", "The bands have a gap of 0.22 eV, against a gap of 0.31 eV without spin–orbit coupling. r²SCAN puts empty f bands too low and filled ones too high, so these results would be unreliable if the narrow f bands of La lay near a band edge, which this calculation doesn't tell.", "Within 0.3 eV of their bottom, the conduction bands have minima at the zone-boundary point k = (0, 1, 0) (one valley) and at the zone-boundary point k = (0.5, 0.5, −0.5) (2 valleys, 0.01 eV higher). Here k is in the reciprocal axes of the conventional cell. Valleys with a barrier of under 15 meV between them count as one.", "The remaining notes are on the crystal's structure and ground state.", "In r²SCAN, a gap as narrow as this crystal's is often half the real one, or less."]}, "run_times": {"this_property": ["r²SCAN+SOC single point with band energies, 4 runs (12 atoms, 100 k-points): from 10 s (bands at 7 k-points) to 44 s (bands at 264 k-points) on 16 vCPUs (AMD EPYC), summing to 1.9 min.", "BoltzTraP2, band interpolation and Boltzmann transport (12 atoms, 12 bands, 521 irreducible k-points): 24 s on 4 vCPUs (Intel Xeon).", "BoltzTraP2, band interpolation and search for valleys (12 atoms, 12 bands, 521 irreducible k-points): 19 s on 4 vCPUs (Intel Xeon).", "Together these used 33 vCPU-minutes."]}}